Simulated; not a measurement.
{"material": "amorphous Ga₀.₉Sc₀.₁O₁.₅ on 4H-SiC", "family": "amorphous insulators on GaN and silicon carbide", "design": {"channel": "4H-SiC", "host": "Ga", "guest": "Sc", "share": 0.1, "nitrogen": 0}, "what": "one cell of amorphous Ga₀.₉Sc₀.₁O₁.₅", "formula": "Ga45Sc5O75", "method": "Quenched from the melt with the learned potential PET-MAD, which also gave the vibrations, and relaxed with its cell in r²SCAN (our DFT code). The gap with vibrations is from one snapshot, so its difference from the gap at rest is noisy. A gap is at Γ. It passes over one filled level for every 20 anions, and up to as many empty ones that are spread over fewer than ten atoms. The optical permittivity is from r²SCAN in VASP.", "check_against_measurements": {"summary": "Barriers for holes were compared with 18 photoemission values from three groups, mostly of simple oxides on GaN. A change of insulator within one group's values was 0.63 eV off, against 1.03 eV for predicting no change, but among the metal oxides alone it was hardly better than predicting no change. Barriers for electrons failed the same check (1.6 eV off, no better than no change), and oxynitrides, the interface's own dipole and the other properties are unchecked.", "properties": {"barrier for holes": {"bar": "missed, with an error in a change of 0.63 eV, where 0.5 was allowed and predicting no change gives 1.03", "least_change_taken_as_resolved": "0.65 eV"}}, "failed": {"barrier for electrons": "an error in a change of 1.63 eV, against a bar of 0.50 and 1.60 for predicting no change"}}, "known_limit": "Against 12 measured cases on GaN and SiC, ten of this method's conduction edges were within about 0.8 eV, as often high as low. MgO's was about 3 eV too low, and that of an oxide of Al and Ti 1.5 eV too high. So a change in the barrier for electrons between insulators was no better than predicting none.", "caveats": ["By our own rule, a cell is partly crystallised if its cations' strongest Bragg peak is over half a perfect crystal's. Glassy ones have 0.15 to 0.4 of it, and some lie between.", "The hybrid's gaps of these glasses can miss those of real films by about 2 eV either way. Silica's is 9.9 eV against a measured 8.9 (Afanas'ev and Stesmans, 2000), and MgO's barriers on GaN are 2.3 eV for holes and 0.1 for electrons, against a measured 1.2 and 2.8 (Supardan and colleagues, 2019)."], "quench_ps": 14.7, "partly_crystallised": false, "density_g_cm3": 4.787, "optical_permittivity_zz": 3.357, "gap_ev": {"r2scan": 2.915, "hse06": 4.055, "dielectric_dependent_pbe0": 5.272, "dielectric_dependent_pbe0_with_vibrations": 5.14}, "cations": {"Ga": {"anions_around": 4.444, "median_bond_angstrom": 1.875}, "Sc": {"anions_around": 6.4, "median_bond_angstrom": 2.137}}, "largest_force_left_ev_angstrom": 0.066, "structure_from_learned_potential": {"lattice_angstrom": [[11.703, 0.0, 0.0], [0.0, 11.703, 0.0], [0.0, 0.0, 11.703]], "sites_fractional": [["Ga", 0.2999, 0.4894, 0.0042], ["O", 0.9538, 0.0793, 0.4932], ["O", 0.1101, 0.7985, 0.2683], ["O", 0.1459, 0.6026, 0.8056], ["Ga", 0.2894, 0.5506, 0.7301], ["Ga", 0.1608, 0.9408, 0.3019], ["O", 0.9353, 0.4788, 0.7864], ["Ga", 0.6634, 0.2442, 0.4456], ["Ga", 0.331, 0.8487, 0.7511], ["Ga", 0.8839, 0.8118, 0.7422], ["Ga", 0.0785, 0.9207, 0.8194], ["O", 0.7117, 0.1062, 0.3989], ["O", 0.5045, 0.338, 0.7212], ["O", 0.1049, 0.0679, 0.8595], ["O", 0.3175, 0.674, 0.2333], ["Ga", 0.1559, 0.6633, 0.2034], ["Ga", 0.6281, 0.2421, 0.7225], ["O", 0.6611, 0.9258, 0.9093], ["Ga", 0.9151, 0.6753, 0.5013], ["Ga", 0.9696, 0.1502, 0.8773], ["O", 0.0151, 0.9981, 0.2929], ["Ga", 0.4538, 0.7117, 0.9981], ["O", 0.2907, 0.2458, 0.6016], ["O", 0.0874, 0.2117, 0.675], ["O", 0.6952, 0.273, 0.0899], ["O", 0.7219, 0.5874, 0.2126], ["O", 0.6857, 0.0239, 0.1418], ["Sc", 0.4149, 0.8172, 0.2729], ["O", 0.3842, 0.8208, 0.4602], ["O", 0.5721, 0.7379, 0.6513], ["Sc", 0.234, 0.1376, 0.7485], ["O", 0.3021, 0.9647, 0.2442], ["O", 0.8979, 0.4089, 0.1388], ["Ga", 0.8057, 0.5689, 0.8448], ["O", 0.1677, 0.9562, 0.4607], ["O", 0.7696, 0.8629, 0.3142], ["O", 0.3327, 0.7059, 0.688], ["O", 0.9584, 0.8148, 0.4402], ["O", 0.7628, 0.7031, 0.766], ["Ga", 0.6269, 0.8092, 0.7934], ["Ga", 0.8061, 0.2951, 0.2191], ["O", 0.1153, 0.2765, 0.1942], ["O", 0.4692, 0.8898, 0.8083], ["Ga", 0.9476, 0.1323, 0.3366], ["Ga", 0.6749, 0.6376, 0.033], ["Ga", 0.5652, 0.1815, 0.0762], ["Sc", 0.6742, 0.5155, 0.3698], ["Ga", 0.9412, 0.8407, 0.2759], ["Ga", 0.4474, 0.581, 0.2175], ["Ga", 0.9384, 0.7583, 0.0383], ["O", 0.9229, 0.3325, 0.5907], ["O", 0.8391, 0.6501, 0.9838], ["O", 0.001, 0.2873, 0.9423], ["O", 0.9693, 0.8244, 0.8816], ["O", 0.7099, 0.277, 0.5938], ["O", 0.3109, 0.3138, 0.3449], ["Ga", 0.6676, 0.3551, 0.9545], ["O", 0.4565, 0.8354, 0.0942], ["O", 0.351, 0.4426, 0.1433], ["Ga", 0.1726, 0.704, 0.9225], ["Ga", 0.0218, 0.935, 0.5224], ["O", 0.7393, 0.304, 0.8213], ["O", 0.11, 0.5204, 0.2503], ["O", 0.876, 0.1339, 0.7479], ["O", 0.6936, 0.344, 0.3274], ["Ga", 0.1692, 0.3797, 0.2965], ["Ga", 0.3667, 0.2327, 0.4704], ["O", 0.8738, 0.1488, 0.1922], ["Ga", 0.4002, 0.3038, 0.8433], ["Ga", 0.0319, 0.5653, 0.6842], ["O", 0.5172, 0.2936, 0.9603], ["O", 0.3557, 0.4665, 0.8557], ["O", 0.908, 0.2802, 0.3557], ["O", 0.31, 0.6495, 0.9808], ["Ga", 0.8159, 0.3783, 0.6962], ["O", 0.4747, 0.1981, 0.2112], ["Ga", 0.7605, 0.0276, 0.8185], ["O", 0.918, 0.8951, 0.1184], ["Ga", 0.4958, 0.4205, 0.586], ["Ga", 0.6881, 0.6322, 0.6226], ["O", 0.5102, 0.2949, 0.483], ["Sc", 0.4456, 0.6823, 0.5542], ["Sc", 0.1064, 0.3922, 0.8481], ["O", 0.0091, 0.9228, 0.6775], ["O", 0.7606, 0.6582, 0.4855], ["Ga", 0.0412, 0.3541, 0.0853], ["O", 0.8534, 0.0676, 0.9468], ["Ga", 0.1563, 0.3253, 0.5862], ["Ga", 0.8838, 0.5473, 0.2164], ["O", 0.7271, 0.5038, 0.7052], ["Ga", 0.4172, 0.0653, 0.2797], ["O", 0.6824, 0.7845, 0.1036], ["Ga", 0.4282, 0.3476, 0.2446], ["O", 0.2373, 0.2829, 0.8435], ["O", 0.6231, 0.0988, 0.7751], ["O", 0.2115, 0.8435, 0.8567], ["O", 0.3715, 0.5161, 0.5967], ["Ga", 0.3164, 0.9523, 0.512], ["O", 0.9605, 0.7043, 0.6557], ["O", 0.0024, 0.545, 0.526], ["Ga", 0.595, 0.9135, 0.0562], ["O", 0.0926, 0.7044, 0.054], ["O", 0.1431, 0.454, 0.0029], ["O", 0.7006, 0.5023, 0.9481], ["O", 0.1069, 0.3526, 0.4419], ["Ga", 0.8398, 0.0282, 0.0967], ["O", 0.2868, 0.9746, 0.6648], ["O", 0.8588, 0.5023, 0.3645], ["O", 0.1559, 0.4503, 0.6797], ["Ga", 0.5006, 0.0365, 0.857], ["O", 0.3946, 0.1415, 0.8116], ["O", 0.9247, 0.6949, 0.2023], ["Ga", 0.9539, 0.4073, 0.4476], ["O", 0.507, 0.4672, 0.3058], ["O", 0.7629, 0.9091, 0.7163], ["O", 0.5783, 0.7035, 0.9046], ["O", 0.5054, 0.0521, 0.0153], ["Ga", 0.9452, 0.1745, 0.6153], ["O", 0.3815, 0.0815, 0.435], ["Ga", 0.6874, 0.7417, 0.2539], ["Ga", 0.6799, 0.9934, 0.3023], ["O", 0.5279, 0.9547, 0.2901], ["O", 0.5208, 0.5929, 0.0814], ["O", 0.5801, 0.5392, 0.5247], ["O", 0.5426, 0.6998, 0.3112]]}, "structure_after_r2scan": {"lattice_angstrom": [[11.803, -0.069, 0.029], [-0.069, 11.797, 0.18], [0.029, 0.18, 11.368]], "sites_fractional": [["Ga", 0.2873, 0.4825, 0.0076], ["O", 0.984, 0.0973, 0.4828], ["O", 0.1126, 0.8004, 0.2637], ["O", 0.1469, 0.612, 0.7954], ["Ga", 0.2882, 0.5529, 0.7282], ["Ga", 0.1658, 0.9417, 0.2934], ["O", 0.9375, 0.4784, 0.7902], ["Ga", 0.6592, 0.2415, 0.4498], ["Ga", 0.3311, 0.8466, 0.754], ["Ga", 0.8822, 0.8134, 0.7388], ["Ga", 0.0796, 0.9166, 0.8194], ["O", 0.6881, 0.0996, 0.4145], ["O", 0.5055, 0.3429, 0.7266], ["O", 0.1021, 0.062, 0.8598], ["O", 0.318, 0.6722, 0.2442], ["Ga", 0.1575, 0.6628, 0.2077], ["Ga", 0.6287, 0.2491, 0.7255], ["O", 0.6589, 0.9239, 0.9063], ["Ga", 0.9171, 0.6811, 0.496], ["Ga", 0.9678, 0.1429, 0.8697], ["O", 0.0312, 0.0121, 0.2767], ["Ga", 0.4457, 0.7056, 0.0], ["O", 0.2856, 0.2429, 0.6048], ["O", 0.0844, 0.2275, 0.6915], ["O", 0.6967, 0.2696, 0.0912], ["O", 0.7129, 0.5889, 0.2136], ["O", 0.6887, 0.0259, 0.1431], ["Sc", 0.4109, 0.8216, 0.2717], ["O", 0.384, 0.8233, 0.462], ["O", 0.578, 0.739, 0.6467], ["Sc", 0.235, 0.1364, 0.7543], ["O", 0.3084, 0.9679, 0.2407], ["O", 0.8923, 0.4112, 0.1325], ["Ga", 0.8083, 0.5691, 0.85], ["O", 0.1722, 0.9504, 0.4567], ["O", 0.7684, 0.8651, 0.3192], ["O", 0.3412, 0.7064, 0.6907], ["O", 0.9593, 0.8267, 0.4395], ["O", 0.7617, 0.7054, 0.7737], ["Ga", 0.6263, 0.8085, 0.7921], ["Ga", 0.8055, 0.2927, 0.22], ["O", 0.0983, 0.2684, 0.2069], ["O", 0.4704, 0.8916, 0.8014], ["Ga", 0.9928, 0.1611, 0.3043], ["Ga", 0.6656, 0.6368, 0.0384], ["Ga", 0.5704, 0.1753, 0.0783], ["Sc", 0.6781, 0.5048, 0.3725], ["Ga", 0.9446, 0.8451, 0.2747], ["Ga", 0.4529, 0.591, 0.2373], ["Ga", 0.9364, 0.7582, 0.0414], ["O", 0.9255, 0.3402, 0.5868], ["O", 0.8387, 0.643, 0.9981], ["O", 0.9978, 0.2745, 0.9424], ["O", 0.9677, 0.8205, 0.8823], ["O", 0.71, 0.2897, 0.5934], ["O", 0.3117, 0.3003, 0.3452], ["Ga", 0.6652, 0.358, 0.9573], ["O", 0.4535, 0.8307, 0.0915], ["O", 0.3203, 0.4172, 0.1506], ["Ga", 0.1682, 0.6992, 0.9227], ["Ga", 0.0258, 0.9479, 0.5174], ["O", 0.7405, 0.3067, 0.8253], ["O", 0.1143, 0.5175, 0.2476], ["O", 0.8744, 0.1349, 0.7366], ["O", 0.6907, 0.3395, 0.3251], ["Ga", 0.1838, 0.3807, 0.2839], ["Ga", 0.3696, 0.2263, 0.4763], ["O", 0.8823, 0.1562, 0.1806], ["Ga", 0.3998, 0.3025, 0.8491], ["Ga", 0.0327, 0.567, 0.6822], ["O", 0.517, 0.293, 0.9658], ["O", 0.3494, 0.4644, 0.8578], ["O", 0.9085, 0.2818, 0.3536], ["O", 0.3017, 0.6427, 0.9875], ["Ga", 0.8205, 0.3818, 0.6966], ["O", 0.4795, 0.1975, 0.2135], ["Ga", 0.7586, 0.0268, 0.8091], ["O", 0.9171, 0.8969, 0.1178], ["Ga", 0.4936, 0.423, 0.585], ["Ga", 0.692, 0.6349, 0.6205], ["O", 0.5087, 0.2941, 0.4891], ["Sc", 0.4509, 0.6847, 0.5502], ["Sc", 0.1051, 0.3733, 0.8413], ["O", 0.0081, 0.9212, 0.6756], ["O", 0.7637, 0.6613, 0.4761], ["Ga", 0.0294, 0.3476, 0.0839], ["O", 0.8516, 0.0594, 0.9401], ["Ga", 0.1592, 0.33, 0.5838], ["Ga", 0.873, 0.5512, 0.203], ["O", 0.7371, 0.5088, 0.7046], ["Ga", 0.4235, 0.0642, 0.2834], ["O", 0.6762, 0.7824, 0.1096], ["Ga", 0.4284, 0.3442, 0.2422], ["O", 0.2411, 0.2753, 0.8556], ["O", 0.6239, 0.1025, 0.7709], ["O", 0.211, 0.841, 0.8614], ["O", 0.3726, 0.5193, 0.5925], ["Ga", 0.3159, 0.9502, 0.5149], ["O", 0.9531, 0.702, 0.6552], ["O", 0.0059, 0.5527, 0.5174], ["Ga", 0.5946, 0.9118, 0.0586], ["O", 0.0868, 0.6986, 0.0563], ["O", 0.1328, 0.4438, 0.9988], ["O", 0.6937, 0.5055, 0.9506], ["O", 0.1113, 0.3571, 0.4355], ["Ga", 0.8411, 0.0313, 0.0975], ["O", 0.2817, 0.9745, 0.6695], ["O", 0.8549, 0.4987, 0.3581], ["O", 0.1581, 0.4524, 0.6778], ["Ga", 0.5013, 0.0353, 0.853], ["O", 0.3964, 0.1416, 0.8113], ["O", 0.9196, 0.6975, 0.2121], ["Ga", 0.9604, 0.4129, 0.4375], ["O", 0.5034, 0.4618, 0.3082], ["O", 0.7626, 0.9092, 0.7083], ["O", 0.5717, 0.7019, 0.9066], ["O", 0.5082, 0.049, 0.0163], ["Ga", 0.9519, 0.1844, 0.6062], ["O", 0.3881, 0.0779, 0.4419], ["Ga", 0.6885, 0.7417, 0.267], ["Ga", 0.6794, 0.9924, 0.3099], ["O", 0.5293, 0.9515, 0.2859], ["O", 0.5099, 0.5872, 0.0889], ["O", 0.5843, 0.5393, 0.5252], ["O", 0.539, 0.7022, 0.3237]]}, "run_times": ["r²SCAN and HSE06 on the channel's crystal in our DFT code (8 atoms): 8 s on 16 vCPUs (Intel Xeon).", "melt, quench and vibrations of the glass with PET-MAD, 6 runs (125 atoms): 2,678 to 3,683 s each on 4 vCPUs (AMD EPYC).", "r²SCAN relaxation of the glass in our DFT code, 6 runs (125 atoms): 161 to 437 s each on 16 vCPUs (AMD EPYC, Intel Xeon).", "levels of the glass in our DFT code, once with HSE06 and twice with dielectric-dependent PBE0, 6 runs (125 atoms): 468 to 979 s each on 16 vCPUs (AMD EPYC, Intel Xeon).", "melt and quench of the insulator on the channel with PET-MAD, 10 runs (295 atoms): 1,251 to 1,801 s each on 16 vCPUs (AMD EPYC, Intel Xeon).", "r²SCAN relaxation of the stack in our DFT code, 10 runs (391 atoms): 218 to 850 s each on 16 vCPUs (Intel Xeon)."]}